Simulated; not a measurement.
{"formula": "SrYAl3O7", "space_group": "Cmm2", "property": "surface energy and band edges", "of": {"face": "(1 1 0)", "terminations": ["half a plane of YO, with Al at 0.15 Å beneath it as cut", "half a plane of YO, with SrO2 at 1.39 Å beneath it as cut"]}, "method": {"name": "r²SCAN on a slab", "program": "dft"}, "notes": ["The cut leaves half of one plane on each side, and a face that ends in a whole plane can have very different values.", "The slab's two sides differ, so its energy and stress are their means, and any pair of numbers is in the order of the terminations.", "The slab is bare and stoichiometric. A learned potential (PET-OMat) chose its cut and starting positions, from which r²SCAN relaxed it, with its middle held.", "The remaining notes are on the crystal's structure and ground state.", "The gap in r²SCAN is typically 20 to 30% too narrow, by our tests."], "caution": "Some of these results are doubtful; see the notes after them.", "structure": {"cell": {"a": 10.906, "b": 11.109, "c": 5.118}, "sites": [["Sr", "4e", 0, 0.1611, 0], ["Y", "4d", 0.3405, 0, 0.0268], ["Al", "4c", 0.25, 0.25, 0.4998], ["Al", "4d", 0.1498, 0, 0.47], ["Al", "4e", 0, 0.3601, 0.5496], ["O", "2a", 0, 0, 0.3583], ["O", "2b", 0, 0.5, 0.7127], ["O", "4d", 0.1628, 0, 0.8054], ["O", "4e", 0, 0.3746, 0.2106], ["O", "8f", 0.1257, 0.2897, 0.6952], ["O", "8f", 0.2203, 0.122, 0.3034]], "relaxed_in": "r²SCAN", "starting_structure": "a calculated one from the Materials Project", "slab": {"atoms": 96, "thickness_A": 15.6, "surface_cell": {"a": 7.78, "b": 10.24, "gamma": 90.0}}}, "values": {"mean_surface_energy_J_per_m2": null, "ionisation_energy_eV": null, "electron_affinity_eV": null}, "ground_state": {"method": "r²SCAN", "program": "dft", "energy_above_hull_meV_per_atom": 18, "magnetic_order": "none"}, "notes_on_the_results": {"notes": ["More than 3.5 Å below the face, neighbouring atoms move 0.7 Å against each other as the slab relaxes, so it may no longer be a piece of this crystal. So its figures are unreliable, and none is given as a value.", "The cut breaks 8.8 Y–O (2.24 to 2.91 Å), 6.3 Sr–O (2.52 to 2.89 Å) and 5.0 Al–O (1.75 to 1.78 Å) bonds per nm², for the two new faces together."], "on_the_method": {"known_error": "None applies, since it gives no value."}}, "run_times": {"this_property": ["The learned potential PET-OMat, first guess at the structure, which DFT may not use (24 atoms): 7 s on 4 vCPUs (AMD EPYC).", "The learned potential PET-OMat, screening and relaxations of candidate slabs, 5 runs (at most 128 atoms): from 2.4 min (1 face) to 15 min (14 faces) on 16 vCPUs, summing to 34 min.", "r²SCAN single point, 14 runs: from 14 s (72 atoms, 8 k-points, cell with vacuum) to 3.9 min (72 atoms, 77 k-points, cell with vacuum) on 16 vCPUs, summing to 19 min.", "r²SCAN single point, 5 runs: from 24 s (24 atoms, 45 k-points) to 75 s (48 atoms, 24 k-points) on 4 vCPUs (Intel Xeon), summing to 3.2 min.", "r²SCAN relaxation in a fixed cell, 3 runs (cell with vacuum): from 52 s (72 atoms, 8 k-points, 9 steps) to 75 s (96 atoms, 6 k-points, 8 steps) on 16 vCPUs (Intel Xeon), summing to 3.1 min.", "r²SCAN single point with band energies (72 atoms, 8 k-points, bands at 18 k-points, cell with vacuum): 77 s on 16 vCPUs (Intel Xeon).", "r²SCAN single point with band energies, 2 runs (24 atoms, bands at 1 k-point): 14 s (16 k-points) and 23 s (36 k-points) on 4 vCPUs (Intel Xeon).", "HSE06 single point with band energies (24 atoms, 16 k-points, bands at 1 k-point): 28 s on 16 vCPUs (AMD EPYC).", "Together these used 16 vCPU-hours.", "These runs were for 5 cuts of its faces together."]}}